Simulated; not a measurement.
{"formula": "Ba6Ge25", "space_group": "P4_132", "property": "sound speeds, the Debye temperature, and rough estimates of the thermal conductivity", "method": {"name": "Christoffel's equation for sound, starting from the crystal as relaxed in RPBE", "program": "dft", "run_in": "RPBE", "by_quantity": ["Debye temperature, longitudinal speed of sound, transverse speed of sound: RPBE, from the elastic constants"], "in_general": "The elastic constants, from strained cells in the ground state's own method, give the speeds and the Debye temperature. Cahill's model gives the conductivity of a glass, and Slack's formula a rough one for the crystal, with no scattering calculated and the anharmonicity guessed from Poisson's ratio. In our test on 51 measured crystals, with r²SCAN's elastic constants, Slack's was typically off by a factor of 2.6, either way. The ground state's own program gives the stresses. Our own scripts fit the elastic constants to them, and apply the published formulas."}, "caution": "Some of these results are doubtful; see the notes after them.", "structure": {"cell": {"a": 14.99}, "sites": [["Ba", "4a", 0.375, 0.375, 0.375], ["Ba", "8c", 0.0576, 0.0576, 0.0576], ["Ba", "12d", 0.125, 0.1877, 0.4377], ["Ge", "8c", 0.2165, 0.2165, 0.2165], ["Ge", "8c", 0.8257, 0.8257, 0.8257], ["Ge", "12d", 0.125, 0.8285, 0.0785], ["Ge", "24e", -0.0022, 0.2948, 0.0423], ["Ge", "24e", 0.0106, 0.3736, 0.3172], ["Ge", "24e", 0.085, 0.5831, 0.647]], "relaxed_in": "RPBE", "starting_structure": "a measured one from the Crystallography Open Database"}, "values": {"longitudinal_sound_speed_of_a_polycrystal_in_km/s": 3.29, "shear_sound_speed_of_a_polycrystal_in_km/s": 1.83, "Debye_mean_of_the_sound_speeds_in_km/s": 2.04, "highest_sound_speed_in_any_direction_in_km/s": 3.31, "lowest_sound_speed_in_any_direction_in_km/s": 1.8, "acoustic_impedance_of_a_polycrystal_in_MRayl": 17.1, "Debye_temperature_from_the_elastic_constants_in_K": 202, "least_lattice_thermal_conductivity_at_300_K_by_Cahill's_model_in_W/(m_K)": 0.42, "lattice_thermal_conductivity_at_300_K_by_Slack's_formula_in_W/(m_K)": null}, "notes_on_the_results": {"notes": ["Sound, from the elastic constants by the DFT code's RPBE: in a polycrystal 3.29 km/s lengthwise and 1.83 in shear, from a bulk modulus of 33.0 GPa, a shear modulus of 17.5 GPa and a density of 5.21 g/cm³. Its acoustic impedance is 17.1 MRayl.", "The three waves' speeds in km/s are 3.26, 1.86 and 1.86 along a. Over all directions they range from 1.80 to 3.31.", "Debye temperature: 202 K, from a mean speed of 2.04 km/s, which is over the single crystal's directions and weights the slowest waves most.", "Cahill's model gives 0.42 W/(m K) at 300 K for the conductivity that its lattice would have as a glass, which is roughly the least that it could have.", "In RPBE it is a metal, whose electrons carry and scatter heat, so Slack's estimate is left out.", "A strain moves atoms by up to 0.25 Å, so a constant may depend on the strain's size."]}, "run_times": {"this_calculation": ["RPBE relaxation in a fixed cell for the elastic constants, 4 runs (124 atoms, 4×4×4 k-mesh): from 2.2 h (11 steps) to 6.2 h (17 steps) on 32 vCPUs, summing to 16 h.", "RPBE relaxation in a fixed cell for the elastic constants, 3 runs (124 atoms, 4×4×4 k-mesh): from 68 min (2 steps) to 7.5 h (6 steps) on 16 vCPUs (Intel Xeon), summing to 15 h.", "RPBE single point for the elastic constants (124 atoms, 4×4×4 k-mesh): 23 min on 16 vCPUs (AMD EPYC).", "Together these used 742 vCPU-hours."]}}